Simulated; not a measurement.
{"series": "The ions of IrO2Hₙ, in the gas", "what_changes": "the number of H ligands, n", "about": "These values are gathered from the members' own records, and the series may have further members that aren't given here. A pair of members is compared in the methods that have both. The methods disagree on it if two put it in opposite orders, each by more than any stated margin, and it's otherwise too close to tell if one is within that margin. Signs are counted likewise. A percentage is null where the mean size is within the margin. Agreement between methods doesn't show that they're right.", "quantities": [{"quantity": "the vertical ionisation energy, in eV", "methods_and_checks": ["Single points in PySCF, in a triple-zeta basis with diffuse functions (quadruple zeta for CCSD(T)), on ωB97X-D3(BJ) structures, with a shared spin–orbit shift and, unless the value is vertical, zero-point energy. A member may never have been made. The check that follows covers only the members that are marked as within it. On 24 measured vertical ionisation energies of transition metals' compounds (d⁰ and d¹⁰ halides and oxides, metallocenes and two carbonyls), ωB97M-V is off by a mean of 0.22 eV (2.3%), which passes the limit of 5% that was set beforehand, as do its trends."], "members": [{"member": "IrO2", "note": "ωB97M-V is 0.41 eV from CCSD(T) for this value, so the main value is unsure.", "ωB97M-V": 11.0, "PBE0-D3(BJ)": 11.0, "r²SCAN-D4": 11.02, "B2GP-PLYP-D3(BJ)": 10.49, "CCSD(T)": 10.59}, {"member": "IrO2H", "ωB97M-V": 11.17, "PBE0-D3(BJ)": 11.02, "r²SCAN-D4": 10.85, "B2GP-PLYP-D3(BJ)": 10.77, "CCSD(T)": 10.91}, {"member": "IrO2H2", "note": "ωB97M-V is 0.58 eV from CCSD(T) for this value, so the main value is unsure.", "ωB97M-V": 9.79, "PBE0-D3(BJ)": 9.72, "r²SCAN-D4": 9.49, "B2GP-PLYP-D3(BJ)": 8.96, "CCSD(T)": 9.21}], "agreement": {"margin": 0.05, "all methods": {"on_each_member's_sign": {"agree": 3, "disagree": 0}, "on_each_pair's_order": {"agree": 2, "disagree": 1}}, "PBE0-D3(BJ) against ωB97M-V": {"on_each_member's_sign": {"agree": 3, "disagree": 0}, "on_each_pair's_order": {"agree": 2, "disagree": 0, "too_close_to_tell": 1}, "mean_difference": -0.0733, "mean_absolute_difference_as_percent_of_the_mean_size": 0.7, "mean_absolute_difference_in_changes_between_members_as_percent_of_their_mean_size": 10.9}, "r²SCAN-D4 against ωB97M-V": {"on_each_member's_sign": {"agree": 3, "disagree": 0}, "on_each_pair's_order": {"agree": 2, "disagree": 1}, "mean_difference": -0.2, "mean_absolute_difference_as_percent_of_the_mean_size": 2.0, "mean_absolute_difference_in_changes_between_members_as_percent_of_their_mean_size": 24.6}, "B2GP-PLYP-D3(BJ) against ωB97M-V": {"on_each_member's_sign": {"agree": 3, "disagree": 0}, "on_each_pair's_order": {"agree": 3, "disagree": 0}, "mean_difference": -0.58, "mean_absolute_difference_as_percent_of_the_mean_size": 5.4, "mean_absolute_difference_in_changes_between_members_as_percent_of_their_mean_size": 31.2}, "CCSD(T) against ωB97M-V": {"on_each_member's_sign": {"agree": 3, "disagree": 0}, "on_each_pair's_order": {"agree": 3, "disagree": 0}, "mean_difference": -0.417, "mean_absolute_difference_as_percent_of_the_mean_size": 3.9, "mean_absolute_difference_in_changes_between_members_as_percent_of_their_mean_size": 23.2}}}, {"quantity": "the adiabatic ionisation energy, in eV", "methods_and_checks": ["Single points in PySCF, in a triple-zeta basis with diffuse functions (quadruple zeta for CCSD(T)), on ωB97X-D3(BJ) structures, with a shared spin–orbit shift and, unless the value is vertical, zero-point energy. A member may never have been made. Each ion has the lowest form that any start reached. Other isomers weren't searched for, and may lie lower. The check that follows covers only the members that are marked as within it. On 23 measured adiabatic ionisation energies of transition metals' compounds (small oxides, carbonyls, Cp compounds and three monofluorides), ωB97M-V is off by a mean of 0.22 eV (2.9%), which passes the limit of 5% that was set beforehand, as do its trends."], "members": [{"member": "IrO2", "ωB97M-V": 10.64, "PBE0-D3(BJ)": 10.57, "r²SCAN-D4": 10.39, "B2GP-PLYP-D3(BJ)": 10.21, "CCSD(T)": 10.35}, {"member": "IrO2H", "ωB97M-V": 10.95, "PBE0-D3(BJ)": 10.83, "r²SCAN-D4": 10.66, "B2GP-PLYP-D3(BJ)": 10.9, "CCSD(T)": 10.85}, {"member": "IrO2H2", "note": "ωB97M-V is 0.37 eV from CCSD(T) for this value, so the main value is unsure.", "ωB97M-V": 9.4, "PBE0-D3(BJ)": 9.36, "r²SCAN-D4": 9.24, "B2GP-PLYP-D3(BJ)": 8.83, "CCSD(T)": 9.03}], "agreement": {"margin": 0.05, "all methods": {"on_each_member's_sign": {"agree": 3, "disagree": 0}, "on_each_pair's_order": {"agree": 3, "disagree": 0}}, "PBE0-D3(BJ) against ωB97M-V": {"on_each_member's_sign": {"agree": 3, "disagree": 0}, "on_each_pair's_order": {"agree": 3, "disagree": 0}, "mean_difference": -0.0767, "mean_absolute_difference_as_percent_of_the_mean_size": 0.7, "mean_absolute_difference_in_changes_between_members_as_percent_of_their_mean_size": 5.2}, "r²SCAN-D4 against ωB97M-V": {"on_each_member's_sign": {"agree": 3, "disagree": 0}, "on_each_pair's_order": {"agree": 3, "disagree": 0}, "mean_difference": -0.233, "mean_absolute_difference_as_percent_of_the_mean_size": 2.3, "mean_absolute_difference_in_changes_between_members_as_percent_of_their_mean_size": 8.4}, "B2GP-PLYP-D3(BJ) against ωB97M-V": {"on_each_member's_sign": {"agree": 3, "disagree": 0}, "on_each_pair's_order": {"agree": 3, "disagree": 0}, "mean_difference": -0.35, "mean_absolute_difference_as_percent_of_the_mean_size": 3.4, "mean_absolute_difference_in_changes_between_members_as_percent_of_their_mean_size": 33.5}, "CCSD(T) against ωB97M-V": {"on_each_member's_sign": {"agree": 3, "disagree": 0}, "on_each_pair's_order": {"agree": 3, "disagree": 0}, "mean_difference": -0.253, "mean_absolute_difference_as_percent_of_the_mean_size": 2.5, "mean_absolute_difference_in_changes_between_members_as_percent_of_their_mean_size": 17.4}}}, {"quantity": "the adiabatic electron affinity, in eV", "methods_and_checks": ["Single points in PySCF, in a triple-zeta basis with diffuse functions (quadruple zeta for CCSD(T)), on ωB97X-D3(BJ) structures, with a shared spin–orbit shift and, unless the value is vertical, zero-point energy. A member may never have been made. Each ion has the lowest form that any start reached. Other isomers weren't searched for, and may lie lower. The check that follows covers only the members that are marked as within it. On 36 measured adiabatic electron affinities of transition metals' compounds (mostly oxides and carbonyls, with only two halides), ωB97M-V is off by a mean of 0.20 eV (9.8%), which passes the limit of 12% that was set beforehand, as do its trends."], "members": [{"member": "IrO2", "ωB97M-V": 3.5, "PBE0-D3(BJ)": 3.46, "r²SCAN-D4": 3.51, "B2GP-PLYP-D3(BJ)": 3.44, "CCSD(T)": 3.59}, {"member": "IrO2H", "ωB97M-V": 2.02, "PBE0-D3(BJ)": 1.94, "r²SCAN-D4": 1.85, "B2GP-PLYP-D3(BJ)": 1.66, "CCSD(T)": 1.76}, {"member": "IrO2H2", "note": "The methods disagree on the spin of IrO2H2⁻: the singlet is lower in B2GP-PLYP-D3(BJ), by up to 0.18 eV. The relaxed IrO2H2⁻ is taken as the triplet in every method.", "ωB97M-V": 1.91, "PBE0-D3(BJ)": 1.81, "r²SCAN-D4": 1.71, "B2GP-PLYP-D3(BJ)": 1.55, "CCSD(T)": 1.75}], "agreement": {"margin": 0.05, "all methods": {"on_each_member's_sign": {"agree": 3, "disagree": 0}, "on_each_pair's_order": {"agree": 2, "disagree": 0, "too_close_to_tell": 1}}, "PBE0-D3(BJ) against ωB97M-V": {"on_each_member's_sign": {"agree": 3, "disagree": 0}, "on_each_pair's_order": {"agree": 3, "disagree": 0}, "mean_difference": -0.0733, "mean_absolute_difference_as_percent_of_the_mean_size": 3.0, "mean_absolute_difference_in_changes_between_members_as_percent_of_their_mean_size": 3.8}, "r²SCAN-D4 against ωB97M-V": {"on_each_member's_sign": {"agree": 3, "disagree": 0}, "on_each_pair's_order": {"agree": 3, "disagree": 0}, "mean_difference": -0.12, "mean_absolute_difference_as_percent_of_the_mean_size": 5.1, "mean_absolute_difference_in_changes_between_members_as_percent_of_their_mean_size": 13.2}, "B2GP-PLYP-D3(BJ) against ωB97M-V": {"on_each_member's_sign": {"agree": 3, "disagree": 0}, "on_each_pair's_order": {"agree": 3, "disagree": 0}, "mean_difference": -0.26, "mean_absolute_difference_as_percent_of_the_mean_size": 10.5, "mean_absolute_difference_in_changes_between_members_as_percent_of_their_mean_size": 18.9}, "CCSD(T) against ωB97M-V": {"on_each_member's_sign": {"agree": 3, "disagree": 0}, "on_each_pair's_order": {"agree": 2, "disagree": 0, "too_close_to_tell": 1}, "mean_difference": -0.11, "mean_absolute_difference_as_percent_of_the_mean_size": 6.9, "mean_absolute_difference_in_changes_between_members_as_percent_of_their_mean_size": 22.0}}}, {"quantity": "the peak of the total cross section for ionisation by electrons, in Å²", "methods_and_checks": ["The binary-encounter-Bethe (BEB) model, on PySCF's Hartree–Fock orbitals with its threshold moved to DFT's ionisation energy, or on G₀W₀'s levels from ωB97X-D3(BJ). Both have core potentials beyond Ne. On 1 measured peak cross section of a transition metal's compound, BEB on Hartree–Fock's levels is off by 0.30 Å² (2.0%), but that is too few to judge."], "members": [{"member": "IrO2", "BEB on Hartree–Fock's levels": 7.16, "BEB on G₀W₀'s levels": 8.47}, {"member": "IrO2H", "BEB on Hartree–Fock's levels": 7.24, "BEB on G₀W₀'s levels": 8.53}, {"member": "IrO2H2", "BEB on Hartree–Fock's levels": 7.74, "BEB on G₀W₀'s levels": 9.18}], "agreement": {"BEB on G₀W₀'s levels against BEB on Hartree–Fock's levels": {"on_each_member's_sign": {"agree": 3, "disagree": 0}, "on_each_pair's_order": {"agree": 3, "disagree": 0}, "mean_difference": 1.35, "mean_absolute_difference_as_percent_of_the_mean_size": 18.2, "mean_absolute_difference_in_changes_between_members_as_percent_of_their_mean_size": 25.9}}}, {"quantity": "the mean static electronic polarisability, in Å³", "methods_and_checks": ["ωB97M-V without its VV10 term, in PySCF, with all electrons in x2c-TZVPPall and diffuse functions. The polarisability is the electronic part alone, from the dipole in small static fields. The check that follows covers only the members that are marked as within it. On 16 measured polarisabilities (of hydrides, halides, three metallocenes and OsO4), ωB97M-V is off by a mean of 0.31 Å³ (3.6%), which passes the limit of 6% that was set beforehand, as do its trends."], "members": [{"member": "IrO2", "ωB97M-V": 6.06}, {"member": "IrO2H", "ωB97M-V": 6.28}, {"member": "IrO2H2", "ωB97M-V": 6.7}]}]}